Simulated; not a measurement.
{"formula": "La2MgZnTe5", "space_group": "Cmc2_1", "property": "point defect", "of": {"defect": "F on Te's site", "site": ["Te", "4a", 0, 0.2861, 0.0231]}, "method": {"name": "HSE06 supercell at one k-point, with the atoms held where r²SCAN+rVV10 left them after a search in PBEsol, and corrected for its size", "program": "VASP 6.6.1, with our DFT code for the band gap and the permittivities, and pydefect 0.10.1 for the correction"}, "notes": ["Charges from +1 to −1 were calculated, in a supercell of 54 atoms whose images lie 11.5 Å apart. There, at one mean-value k-point, away from Γ, VASP relaxed twelve defect structures with PBEsol, and then, with r²SCAN+rVV10, the best at each charge that the defect held. A relaxation stops, often at its first step in the second functional, once it is predicted to gain under 4 meV more in the first or 8 meV in the second, and that gain is counted. One that runs out of steps may have up to 50 meV left. The size correction (after Kumagai and Oba) uses a static permittivity of 19 to 20 by axis. Of three sites it is on the one that is lowest at a charge of +1, by 0.76 and 0.92 eV in PBEsol. Its other charges were started only there, and on another site its levels may differ. Of the five sites that Te has, only three were calculated.", "Only the nearest neighbours are listed, so longer bonds may be left out.", "A shallow level's depth isn't the hybrid's own, since the model takes its mass and permittivity from the study in r²SCAN.", "The remaining notes are on the crystal's structure and ground state.", "Without spin–orbit coupling, a narrow gap in r²SCAN+rVV10 of a compound of Sb, Te, Hg or Tl can be too wide as well as too narrow.", "With spin–orbit coupling a gap in r²SCAN+rVV10 is usually too narrow, so it needn't be nearer the real one than the gap without."], "caution": "Some of these results are doubtful; see the notes after them.", "values": {"host_band_gap_eV": 1.37, "stable_charges": [1, 0], "further_charges_may_be_stable": true, "transition_levels": [{"charges": "+1/0", "above_valence_band_eV": 1.34, "below_conduction_band_eV": 0.04, "kind": "shallow donor"}]}, "structure": {"cell": {"a": 4.366, "b": 19.011, "c": 12.95}, "sites": [["La", "4a", 0, 0.1132, 0], ["La", "4a", 0, 0.1307, 0.3839], ["Mg", "4a", 0, 0.2025, 0.6738], ["Zn", "4a", 0, 0.4367, 0.2318], ["Te", "4a", 0, 0.0468, 0.6246], ["Te", "4a", 0, 0.2861, 0.0231], ["Te", "4a", 0, 0.3103, 0.3335], ["Te", "4a", 0, 0.3544, 0.688], ["Te", "4a", 0, 0.4977, 0.9078]], "relaxed_in": "r²SCAN+rVV10", "starting_structure": "a calculated one from the Alexandria database"}, "ground_state": {"method": "r²SCAN+rVV10", "program": "our DFT code", "energy_above_hull_meV_per_atom": 21, "magnetic_order": "none"}, "notes_on_the_results": {"notes": ["VASP then ran HSE06 on two of the defect's structures and on the perfect cell, with the atoms held. Those are the states that were stable in r²SCAN or might become so, and the hybrid hasn't tested any other charge. The valence-band top is the perfect cell's highest level, moved by r²SCAN's step from its k-point to the true top, and the gap of 1.4 eV is HSE06's by our DFT code. These values leave out spin–orbit coupling, which narrows the ground state's gap by 0.20 eV.", "As the Fermi level rises through the gap, the defect's charge goes from +1 to 0. (+1/0) is shallow: no deeper state of its electron was found, and a hydrogen-like model with a calculated band mass of 0.97 free-electron masses binds it by roughly 0.035 eV. No negative state was found to be stable in the gap.", "Counting from the valence-band top, the study from r²SCAN+rVV10's energies, in the same gap, has (+1/0) shallow, about 0.035 eV from the conduction-band bottom by a hydrogen-like model.", "At a charge of +1, it has 2 La at 2.35 Å, where Te had 2 Mg at 2.94 Å and 3 La at 3.24 to 3.30 Å (of which 1 La is now 4.28 Å away and 2 Mg are now 3.95 Å away), and lies 1.2 Å off the site.", "In HSE06 some of the charge is in a band at a charge of 0, so that state is left out.", "Much of the conduction-band bottom lies on La, whose 4f levels r²SCAN+rVV10 misplaces, so the defect's levels are less sure than usual. At a charge of −1 the extra electrons spread widely from each of the search's usual starting structures that settled in PBEsol, whose conduction band lies too low. So four distorted starting structures were relaxed again at a k-point where that band lies 0.11 eV higher. None gave a settled structure with those electrons localised in the gap. A DX centre isn't ruled out.", "These further numbers aren't settled. A state at a charge of 0 isn't counted, since some of the charge is in a band. If it is counted, then by HSE06's own states, at +1 and 0, (+1/0) lies 0.33 eV inside the conduction band. The energy of so spread an electron depends on the cell. At its one k-point, the perfect crystal's lowest empty level lies 0.50 eV above the conduction-band bottom, and the electron gains up to 0.08 eV by exchange with itself."], "on_the_method": {"known_error": "Twenty donors' levels were 0.13 eV from measured ones on average, but the eight deeper than 0.1 eV were 0.3 off and the worst 1.2."}}, "run_times": {"this_property": ["Our DFT code, r²SCAN single point, 2 runs (18 atoms): 21 s (20 k-points) and 51 s (80 k-points) on 4 vCPUs (AMD EPYC).", "Our DFT code, r²SCAN single point with band energies (18 atoms, 20 k-points, bands at 48 k-points): 22 s on 16 vCPUs (AMD EPYC).", "Our DFT code, r²SCAN single point with band energies, 2 runs (18 atoms): 28 s (60 k-points, bands at 4 k-points) and 34 s (20 k-points, bands at 16 k-points) on 4 vCPUs (AMD EPYC).", "Our DFT code, HSE06 single point with band energies (18 atoms, 48 k-points, bands at 1 k-point): 13 min on 32 vCPUs (AMD EPYC).", "Our DFT code, r²SCAN DFPT Γ-point phonons, permittivity and Born charges with their ground state (18 atoms, 81 k-points, further k-points of its own for the field's response): 5.0 min on 16 vCPUs (AMD EPYC).", "pydefect, finite-size charge corrections, 14 runs: 2 to 3 s each on 4 vCPUs, summing to 30 s.", "Its runs, timed or not, include those on the perfect crystal, and the semilocal search for the defect's structures."]}}